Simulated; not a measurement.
{"material": "amorphous Hf₅₀Ti₃₃W₁₇ oxide", "nominal_atomic_percent": {"Hf": 15.77, "O": 68.45, "Ti": 10.41, "W": 5.36}, "how_its_cells_were_made": "The learned potential PET-MAD-S 1.6 cooled 6 melts of about 102 atoms (starting temperature 4000 to 4400 K) at 87 to 96 K/ps, with its pressure corrected to DFT's, to 45% of their starting temperature, and then to 300 K in a few ps. VASP, in r²SCAN+rVV10 without spin, then relaxed each glass's atoms and volume at 0 K. Springs kept the hot anions from pairing. So fast a quench leaves more disorder than a real glass has, and the composition may really crystallise or unmix.", "cell": "Number 6 of 6. One cell's values scatter about the glass's.", "atoms_in_the_cell": {"Hf": 16, "O": 70, "Ti": 10, "W": 6}, "structure": {"method": "A learned potential's quench, last relaxed in r²SCAN+rVV10 by our DFT code.", "cubic_cell_side_angstrom": 11.161, "positions_angstrom": {"Hf": [[9.01, 7.25, 3.27], [2.1, 10.65, 5.94], [6.48, 2.99, 9.5], [9.87, 2.59, 9.27], [5.45, 4.13, 6.74], [11.14, 3.83, 3.38], [8.35, 1.94, 0.95], [2.06, 8.09, 10.63], [10.2, 5.4, 0.49], [0.94, 2.48, 0.38], [4.13, 7.45, 2.33], [4.23, 4.28, 3.65], [3.44, 7.3, 7.4], [6.87, 5.26, 1.38], [4.51, 2.44, 0.85], [7.9, 5.78, 8.43]], "O": [[4.83, 7.59, 8.9], [2.07, 7.97, 8.7], [3.73, 5.29, 7.15], [10.69, 8.23, 2.42], [6.44, 2.2, 0.35], [10.25, 1.81, 0.15], [7.6, 7.81, 8.58], [0.46, 0.21, 6.87], [6.72, 8.77, 10.77], [8.79, 0.22, 5.16], [9.73, 6.17, 7.44], [6.01, 2.51, 7.66], [0.84, 6.62, 0.23], [7.04, 6.14, 10.45], [7.95, 0.86, 2.67], [5.38, 6.59, 0.97], [10.56, 2.12, 4.67], [1.89, 4.34, 4.25], [10.98, 4.01, 10.29], [1.46, 3.21, 7.01], [2.19, 7.99, 2.82], [3.02, 10.36, 10.02], [5.03, 8.82, 3.47], [0.63, 4.31, 1.44], [8.3, 3.93, 9.02], [8.37, 11.07, 0.37], [1.22, 9.53, 0.78], [3.25, 6.3, 10.6], [7.14, 10.52, 8.75], [1.5, 6.25, 6.48], [4.61, 6.26, 3.94], [8.66, 6.99, 1.19], [3.03, 0.49, 7.68], [7.25, 6.13, 3.16], [9.57, 2.62, 2.61], [3.16, 8.94, 6.28], [5.95, 4.44, 4.79], [1.83, 1.35, 5.03], [10.66, 11.03, 2.77], [4.36, 1.89, 9.79], [10.07, 2.58, 7.34], [6.46, 9.92, 5.87], [8.48, 4.14, 0.73], [3.66, 8.69, 0.69], [10.1, 5.5, 2.75], [4.77, 0.35, 1.15], [9.41, 9.13, 10.08], [5.19, 7.53, 6.04], [8.73, 9.29, 3.62], [3.74, 2.41, 2.79], [8.09, 1.69, 9.82], [1.28, 1.79, 9.46], [5.26, 4.23, 10.86], [1.01, 9.73, 4.46], [1.08, 2.14, 2.47], [3.85, 10.9, 4.89], [9.44, 6.35, 9.98], [5.88, 4.95, 8.66], [5.58, 3.93, 2.16], [9.25, 9.22, 6.68], [2.75, 3.6, 0.16], [7.77, 7.62, 5.07], [3.15, 5.51, 2.12], [10.59, 4.63, 5.29], [10.43, 7.33, 4.88], [7.05, 5.55, 6.57], [10.03, 0.41, 9.04], [3.88, 3.37, 5.55], [2.53, 1.14, 0.37], [2.43, 10.76, 2.56]], "Ti": [[4.78, 9.37, 5.15], [6.28, 8.85, 9.09], [2.43, 1.27, 3.36], [0.23, 1.89, 6.37], [2.21, 5.25, 0.66], [2.39, 4.33, 6.07], [3.33, 10.58, 0.88], [5.12, 5.95, 10.24], [6.31, 6.38, 4.99], [8.35, 7.68, 10.66]], "W": [[9.5, 0.91, 3.6], [2.87, 0.92, 9.38], [0.93, 9.26, 2.66], [10.87, 6.16, 6.1], [8.18, 9.53, 5.38], [8.66, 10.77, 9.8]]}}, "density": {"method": "The volume that VASP's r²SCAN+rVV10 gave after the learned potential's quench.", "known_error": "It was 4% from the measured density (root mean square) in 45 oxide glasses and dense films.", "g_per_cm3": 6.64}, "thermal_conductivity": {"method": "Calculated by the harmonic theory of Allen and Feldman, in r²SCAN+rVV10 without spin, by our plane-wave PAW DFT code. That relaxed the cell's atoms again at its volume, to 0.003 eV/Å, and found its force constants by perturbation theory, at 500 eV and Γ. They were interpolated to 4×4×4 wavevectors, with the long-ranged forces of the Born charges. A mode's diffusivity sums its couplings to the others by the heat flux, and we gave that sum's delta function a Gaussian's standard deviation of 1.1 meV, which is four spacings of the lower half of the modes. The modes have Bose–Einstein statistics, and the structure is frozen at every temperature. Anharmonicity, the long free paths of sound waves, any electrons' heat and a film's interfaces are left out.", "known_error": "It usually reads low, and it failed its check on films. For about 55 bulk oxide glasses at room temperature, it gave a median 0.8 of the measured value, and 0.65 to 1.1 for eight in ten. About a quarter of those were measured as diffusivities, which we multiplied by our own heat capacities. For 19 oxide and nitride films the median was 0.8 too, but that range was 0.5 to 1.6, and it predicted the changes between one laboratory's films no better than assuming none. In–Zn and In–Ga–Zn oxides read 0.45 to 0.75, and no oxide of Hf or Zr could be checked. Other temperatures are nearly unchecked, and the cold values can be much lower still, as Si₃N₄'s was at 100 K.", "at_300_k_w_per_m_k": 0.635, "along_x_y_and_z_at_300_k_w_per_m_k": [0.666, 0.624, 0.615], "by_temperature_w_per_m_k": {"100 K": 0.307, "150 K": 0.425, "200 K": 0.515, "250 K": 0.584, "300 K": 0.635, "400 K": 0.703, "500 K": 0.742, "600 K": 0.766}}, "dielectric_response": {"method": "Perturbation theory in r²SCAN+rVV10 by our DFT code, on a shifted 2×2×2 mesh, with the ions' part from the harmonic modes at Γ. One soft mode can dominate that part in a cell.", "known_error": "These weren't themselves checked against measurements. In 356 oxide cells both constants were a median 2% above those of a method in VASP, whose static constant erred by about 25% against measured oxides. That one was 1.6 to 1.8 times too high for five of nine films with much La or Zr, and only 0.4 to 0.6 of the four highest measured constants, those of Nb₂O₅, SrTa₂O₆, LaLuO₃ and a bismuth borate.", "electronic_dielectric_constant": 4.1, "static_dielectric_constant": 15.4, "mean_born_charges_e": {"Hf": 5.14, "O": -2.25, "Ti": 4.4, "W": 5.23}}, "run_times": ["r²SCAN+rVV10 relaxation, perturbation theory with a field and Allen–Feldman sums in our DFT code (102 atoms): 737 s on 16 vCPUs (AMD EPYC)."]}